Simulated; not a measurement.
{"formula": "LuBiO3", "space_group": "Pnma", "property": "point defect", "of": {"defect": "Zr on Lu's site"}, "method": {"name": "HSE06 supercell at one k-point, with the atoms held where r²SCAN left them after a search in PBEsol, and corrected for its size", "program": "VASP 6.6.1, with our DFT code for the band gap and the permittivities, and pydefect 0.10.1 for the correction"}, "notes": ["Charges from +1 to −1 were calculated, in a supercell of 80 atoms whose images lie 11.4 Å apart. There, at one mean-value k-point, away from Γ, VASP relaxed twelve defect structures with PBEsol, and then, with r²SCAN, the best at each charge that the defect held. A relaxation stops, often at its first step in the second functional, once it is predicted to gain under 4 meV more in the first or 8 meV in the second, and that gain is counted. One that runs out of steps may have up to 50 meV left. The size correction (after Kumagai and Oba) uses a static permittivity of 25 to 45 by axis.", "Each charge's spin was chosen at a k-point that splits degenerate levels, and in PBEsol unless another came close there, so a higher one may be the true one. Only the nearest neighbours are listed, so longer bonds may be left out.", "In such a compound of Bi, HSE06's gap may be too wide as well as too narrow, and the levels' depths err with it.", "The remaining notes are on the crystal's structure and ground state.", "With spin–orbit coupling a gap in r²SCAN is usually too narrow, so it needn't be nearer the real one than the gap without."], "caution": "Some of these results are doubtful; see the notes after them.", "values": {"host_band_gap_eV": 3.96, "stable_charges": [1, -1], "transition_levels": [{"charges": "+1/-1", "above_valence_band_eV": 2.77, "below_conduction_band_eV": 1.19}]}, "structure": {"cell": {"a": 6.122, "b": 8.282, "c": 5.683}, "sites": [["Lu", "4a", 0, 0, 0], ["Bi", "4c", 0.0333, 0.25, 0.4878], ["O", "4c", 0.4538, 0.25, 0.639], ["O", "8d", 0.1828, 0.5635, 0.669]], "relaxed_in": "r²SCAN", "starting_structure": "a calculated one from the Open Quantum Materials Database"}, "ground_state": {"method": "r²SCAN", "program": "our DFT code", "energy_above_hull_meV_per_atom": 36, "magnetic_order": "none"}, "notes_on_the_results": {"notes": ["VASP then ran HSE06 on three of the defect's structures and on the perfect cell, with the atoms held. Those are the states that were stable in r²SCAN or might become so, with any other spin that lay lowest in PBEsol but that neither of the two could hold, and the hybrid hasn't tested any other charge. The valence-band top is the perfect cell's highest level, moved by r²SCAN's step from its k-point to the true top, and the gap of 4.0 eV is HSE06's by our DFT code. These values leave out spin–orbit coupling, which narrows the ground state's gap by 0.46 eV.", "As the Fermi level rises through the gap, the defect's charge goes from +1 to −1. (+1/−1) lies 2.77 eV above the valence-band top and 1.19 eV below the conduction-band bottom. It takes more than one electron at once (negative U), and there the charge 0 lies 0.29 eV higher.", "Counting from the valence-band top, the study from r²SCAN's energies, in the same gap, has (+1/−1) at 2.79 eV.", "At a charge of +1, it has 6 O at 2.08 to 2.19 Å, where Lu had 6 O at 2.24 Å. At a charge of −1, it has 6 O at 2.04 to 2.26 Å, where Lu had 6 O at 2.24 Å, and one O atom has moved 1.2 Å off its site.", "At a charge of −1 at least one starting structure didn't settle, or rearranged the whole cell, and is left out. Where Zr has a partly filled d or f shell, its levels are less sure, since its structures and spins come from semilocal functionals, and a hybrid too can misplace such a shell.", "Another form of this crystal is 5 meV per atom lower, so this one may be unstable to a distortion that this supercell can't hold.", "The remaining notes are on the crystal's structure and ground state.", "Without spin–orbit coupling, a wide gap in r²SCAN of an oxide of Bi is typically within about 10% of the measured edge of absorption."], "on_the_method": {"known_error": "Twenty donors' levels were 0.13 eV from measured ones on average, but the eight deeper than 0.1 eV were 0.3 off and the worst 1.2."}}, "run_times": {"this_property": ["Our DFT code, r²SCAN single point (20 atoms, 36 k-points): 10 s on 4 vCPUs (AMD EPYC).", "Our DFT code, HSE06 single point with band energies (20 atoms, 24 k-points, bands at 3 k-points): 95 s on 16 vCPUs (AMD EPYC).", "Our DFT code, r²SCAN single point with band energies (20 atoms, 64 k-points, bands at 4 k-points): 17 s on 4 vCPUs (AMD EPYC).", "Our DFT code, r²SCAN DFPT Γ-point phonons, permittivity and Born charges with their ground state (20 atoms, 36 k-points, further k-points of its own for the field's response): 74 s on 16 vCPUs (AMD EPYC).", "pydefect, finite-size charge corrections, 13 runs: 2 to 4 s each on 4 vCPUs (AMD EPYC), summing to 37 s.", "Its runs, timed or not, include those on the perfect crystal, and the semilocal search for the defect's structures."]}}